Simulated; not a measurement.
{"formula": "VCrMnSi", "space_group": "F-43m", "property": "magnetocrystalline anisotropy and orbital moments", "method": {"name": "r²SCAN with spin–orbit coupling, by second variation with a local stand-in for r²SCAN's exchange–correlation kernel in the spins' response", "program": "dft", "known_error": "We haven't tested its orbital moments against measurements."}, "notes": ["In the calculated order, spins are opposed in all of the Cr–V pairs at 2.48 Å and in all of the Mn–V pairs at 2.48 Å. The real crystal's pattern can be another.", "Orbital moments are means over a site's atoms, within atomic spheres, in second variation, and positive where parallel to the atom's spin.", "The finest k-mesh has 729 points, with 39 empty bands and a smearing of 0.1 eV.", "The remaining notes are on the crystal's structure and ground state.", "r²SCAN puts the magnetic metals Cr, Fe and Co too low in energy beside many of their compounds, so one that has been made can seem unstable, most of all where that element is among its competing phases.", "r²SCAN can give a metal moments that are too large, or that the real one lacks, and can choose the wrong order."], "structure": {"cell": {"a": 5.728}, "sites": [["V", "4a", 0, 0, 0], ["Cr", "4c", 0.25, 0.25, 0.25], ["Mn", "4d", 0.75, 0.75, 0.75], ["Si", "4b", 0.5, 0.5, 0.5]], "relaxed_in": "r²SCAN", "starting_structure": "a calculated one from the Open Quantum Materials Database"}, "values": {"anisotropy_constant_MJ_per_m3": null, "spin_magnetisation_T": 0.5, "orbital_moments_μB": {"spins along a": {"V": -0.011, "Cr": 0.007, "Mn": 0.018, "Si": 0.003}}}, "ground_state": {"method": "r²SCAN", "program": "dft", "energy_above_hull_meV_per_atom": 16, "magnetic_order": "ferrimagnetic"}, "notes_on_the_results": {"notes": ["Spin–orbit coupling is added to the collinear state by second variation. In r²SCAN the spin moments within atomic spheres are V −1.05, Cr 1.60, Mn 1.48, Si −0.04 μB.", "The crystal and its order are cubic, so to second order in the coupling no direction is favoured. The fourth-order constant that is left isn't calculated. In a metal it is usually some hundredths of a MJ/m³, but can be much more where an atom has a large orbital moment."]}, "run_times": {"this_property": ["r²SCAN single point with force-theorem magnetic anisotropy (4 atoms, 9×9×9 k-mesh, spin-polarised): 30 s on 4 vCPUs (Intel Xeon)."]}}